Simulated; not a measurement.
{"formula": "TmIr3B2", "space_group": "P6/mmm", "property": "surface energy and work function", "of": {"face": "(0 0 0 1)", "termination": "half a plane of TmB2, with 3 Ir at 1.56 Å beneath it as cut"}, "method": {"name": "r²SCAN on a slab", "program": "our DFT code", "known_error": "In our r²SCAN tests, work functions were 0.2 eV too low on average and up to 0.7 (37 faces of 16 crystals), and five elements' mean surface energies within 21% of measurement; compounds' are untested."}, "notes": ["The surface stress is rough: in our test on one face of a metal, it went from 0.8 to 1.9 N/m with the mesh and the thickness.", "The cut leaves half of one plane on each side, and a face that ends in a whole plane can have very different values.", "The slab is bare and stoichiometric. A learned potential (PET-OMat) chose its cut and starting positions, from which r²SCAN relaxed it. A reconstruction may have been missed, and no other thickness was tried.", "The values leave out spin–orbit coupling.", "The remaining notes are on the crystal's structure and ground state.", "Tm is calculated as trivalent, with its 4f electrons held in the core, so their moment and levels are left out. Its PAW file is pslibrary's, regenerated with an added f projector that was set by agreement with VASP.", "The ground state's values with spin–orbit coupling are our DFT code's without it, plus the changes that VASP finds in r²SCAN, since our DFT code can't add it with our PAW files that hold 4f electrons in the core."], "structure": {"cell": {"a": 5.42, "c": 3.112}, "sites": [["Tm", "1a", 0, 0, 0], ["Ir", "3g", 0.5, 0, 0.5], ["B", "2c", "1/3", "2/3", 0]], "relaxed_in": "r²SCAN", "starting_structure": "a calculated one from the Materials Project", "slab": {"atoms": 60, "thickness_A": 15.6, "surface_cell": {"a": 5.42, "b": 9.39, "gamma": 90.0}}}, "values": {"surface_energy_J_per_m2": 2.4, "work_function_eV": 3.42, "tensile_surface_stress_averaged_over_directions_N_per_m": -1.4, "outer_atoms_move_out_from_slab_middle_A": {"Tm": -0.1, "B": -0.29}}, "ground_state": {"method": "r²SCAN", "program": "our DFT code", "energy_above_hull_meV_per_atom": 5, "magnetic_order_without_4f_moments": "none"}, "notes_on_the_results": {"notes": ["The cut breaks 23.6 Ir–B (2.21 Å), 23.6 Tm–Ir (3.12 Å), 11.8 Ir–Ir (3.11 Å), 7.9 Tm–B (3.13 Å) and 3.9 Tm–Tm (3.11 Å) bonds per nm², for the two new faces together.", "Another cut of this face gives 2.43 J/m², as the mean of its two sides.", "Another cut of this face gives 2.33 J/m²."]}, "run_times": {"this_property": ["The learned potential PET-OMat, first guess at the structure, which DFT may not use (6 atoms): 11 s on 4 vCPUs (AMD EPYC).", "The learned potential PET-OMat, screening and relaxations of candidate slabs, 3 runs (at most 112 atoms): from 38 s (1 face) to 4.6 min (11 faces) on 16 vCPUs (AMD EPYC), summing to 6.7 min.", "Our DFT code, r²SCAN relaxation in a fixed cell, 6 runs (cell with vacuum): from 34 s (18 atoms, 84 k-points, 5 steps) to 2.4 min (72 atoms, 20 k-points, 9 steps) on 16 vCPUs, summing to 7.7 min.", "Our DFT code, r²SCAN single point, 8 runs: from 12 s (12 atoms, 1,260 k-points) to 2.1 min (72 atoms, 42 k-points, cell with vacuum) on 16 vCPUs, summing to 8.3 min.", "Our DFT code, r²SCAN single point, 3 runs (6 atoms): from 19 s (2,100 k-points) to 67 s (2,592 k-points) on 4 vCPUs (Intel Xeon), summing to 2.5 min.", "Together these used 6.2 vCPU-hours.", "These runs were for 6 cuts of its faces together."]}}